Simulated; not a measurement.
{"formula": "Ba2MnTaO6", "space_group": "C2/c", "property": "altermagnetism and spin splitting", "method": {"name": "r²SCAN+U (U = 1.7 eV on Mn)", "program": "dft", "known_error": "Its classing of a given order agreed with a second analysis for all 137 antiferromagnets in our tests, so it is as sure as the calculated order and structure."}, "notes": ["In the calculated order, spins are opposed in all of the Mn–Mn pairs at 5.72 Å and in none at 5.80 Å. The real crystal's pattern can be another.", "The values leave out spin–orbit coupling.", "The remaining notes are on the crystal's structure and ground state.", "In our tests on oxides, the gap in r²SCAN with a U missed measured ones by 0.5 eV on average, and was about as often too wide as too narrow.", "r²SCAN+U can choose the wrong magnetic order, or give one to a crystal that really has none."], "values": {"is_altermagnet": false, "largest_spin_moment_within_a_sphere_μB": 3.4, "best_other_order_less_best_altermagnet_meV_per_magnetic_atom": -20}, "structure": {"cell": {"a": 9.826, "b": 5.825, "c": 9.851, "beta": 107.7}, "sites": [["Ba", "8f", 0.1249, 0.2402, 0.6254], ["Mn", "4c", 0.25, 0.25, 0], ["Ta", "4e", 0, 0.2641, 0.25], ["O", "8f", 0.1187, 0.0352, 0.3702], ["O", "8f", 0.1259, 0.4798, 0.8723], ["O", "8f", 0.1262, 0.2676, 0.1236]], "relaxed_in": "r²SCAN+U (U = 1.7 eV on Mn)", "starting_structure": "a calculated one from the Alexandria database"}, "ground_state": {"method": "r²SCAN+U", "program": "dft", "energy_above_hull_meV_per_atom": 4, "magnetic_order": "antiferromagnetic"}, "notes_on_the_results": {"notes": ["It isn't an altermagnet, since a translation takes one spin's atoms to the other's, which makes the two spins' bands the same at every k-point. Of the orders that were searched, the best altermagnet lies 20 meV per Mn higher. That compares the best order of each sort on the structure and k-points of the search's rougher runs, and so leaves out what each gains by relaxing."]}}